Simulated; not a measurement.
{"film": "amorphous In–Ga oxide (In:Ga = 1:1)", "defect": "one added O", "series": "Added O atoms in amorphous In–Ga oxide (In:Ga = 1:1), from site to site", "method": "Plane-wave PAW DFT in our DFT code, at the one k-point (¼, ¼, ¼) and at the film's own fixed lattice. r²SCAN found the structures, with the middle of a smooth cutoff at 330 eV in the searches and then at 540 eV. HSE06, DD-PBE0 and HISS are single points at those structures, at 510 eV. DD-PBE0 has 1/ε∞ = 0.275 of exact exchange, by the film's calculated ε∞, and HISS is a double range-separated hybrid. An even number of electrons was relaxed without spin, and then tested for a lower magnetic state in r²SCAN, but in the hybrids only at a peroxide's saddles with a narrow gap. \"HSE06, relaxed\" is no single point, but has each structure converged again in HSE06. At each charge DFT relaxed starting structures about the site. Where a first round of those gave a form of the wanted sort, with an even number of electrons, a learned potential proposed more. The lowest form of that sort was taken, which needn't be the lowest in the cell. Where hops were searched, it then settled, step by step, into any lower minimum that it reaches with its charge kept, either over less than 0.2 eV or, if that minimum is no hop away, by a way no higher than its lowest hop. The film wasn't annealed about it. At −2 the added O is an oxide ion like the rest, and is taken to be the one that is left over when all O are matched to the perfect film's sites by the least movement. At 0 two O are bonded, as a peroxide. The first starts lay within about 3.5 Å of the chosen O, and were followed wherever they relaxed to. The charge −1, which has one hole within 4.2 Å of the added O, was searched from their forms. A single hole counts as trapped if two atoms have at least 0.45 of its spin in r²SCAN, by Hirshfeld's moments. r²SCAN tends to spread a hole, and to distort the film too little about it. It may find none where a hybrid would, and the hybrids' single points may bind one too weakly. That, or a missed form, would make the correlation energy U too low. So a hole was also relaxed in HSE06 directly, with the metals pushed back from one O near the defect, and the spin set there. It began from r²SCAN's lowest minimum, or from the form with no hole, and r²SCAN's starts may include its result. In \"HSE06, relaxed\", levels and comparisons between sites take the lower of the two forms, unless that hole went over 4.2 Å away. Where it's over 0.1 eV the lower, those comparisons leave out the other methods' values that involve this charge, as a film's means always do. They leave out those values in every method where HSE06's hole didn't stay at the defect, and r²SCAN's lies over 0.2 eV above one that spread or went elsewhere. A formation energy has the Fermi level at the same method's conduction edge, counts O from ½O₂ at rest, and has Kumagai and Oba's correction for a charge's images. A level (q/q′) is the Fermi level at which those charges' lowest forms tie. Unless they say otherwise, levels are counted from the same method's conduction edge in the perfect cell, with its atoms at rest, so a positive one is in the band. The valence edge is that cell's highest filled level, and a level under it means that the holes would rather be in the band. Two charges' forms may lie at different places, and what is calculated from both then includes the energy of that move. The edges are from a 2×2×2 mesh through Γ. Electrons that spread over more than a quarter of the atoms are the band's, and give no value. Atoms' charges and spins, lengths and harmonic wavenumbers are r²SCAN's, the last with all but the defect's own atoms held. A free energy adds the ideal gases, those atoms' modes and an O₂'s spin states, less the chosen O's three modes for each O of the film that those atoms include or replace, and no other change in the film's vibrations or edges. To see whether the glass itself had relaxed, each of r²SCAN's forms was undone and relaxed, which can miss a gain. A form one hop away wasn't, and may include one. It's the end of a hop that was recorded, and others may end lower. In, Ga and Zn count as bonded to O, F or N within 2.65, 2.35 and 2.5 Å, and to Cl within 0.35 more. Two anions are bonded within 2.1 Å, or 2.3 with Cl. A metal's count of O leaves out an added O₂. Its bond to O is broken or made if it passes that length by 0.15 Å on both sides. Coordinates are in Å from the middle of the defect's anions, or from the O that has most of a lone hole, as are a form's distances to the chosen site and to other forms. The film's change leaves out any atom that is added or taken out, with its bonds.", "film's_making": "The film is modelled by 8 cubic, periodic and stoichiometric cells of 180 atoms, with no surface and no hydrogen of their own. A learned potential cooled each from a melt, at 10 K/ps from 1,900 to 700 K, at no pressure. r²SCAN relaxed the cells to zero pressure, though a cube keeps a shear stress of about 1 GPa, and aged them: it put a vacancy (neutral, and +2) or a proton at each O, or a hydride beside each metal atom, relaxed, undid that and relaxed again, and kept any form that was over 0.04 eV lower with no O–O or metal–metal bond. A wider search can still find lower ones. A sputtered or ALD film isn't made so, and its structure may differ.", "known_errors": "At 30 sites of ten such defects in three compositions, r²SCAN's search was repeated with up to twice the starts and other random shakes. Of their 55 forms, 51 kept their energy within 0.05 eV. The other four differed by 0.3 to 0.5 eV (20 to 35% of r²SCAN's mean gap), two each way, so a search can miss a lower form. In cells four times as large, relaxed again in r²SCAN at the lower cutoff and with no new search, 55 formation energies moved by 0.13 eV, and 39 levels by 0.12 (root mean squares; both about 9% of that gap). Those of charged added O, of two holes and of two trapped electrons moved by up to 0.5. At the same structures, 16 r²SCAN levels differed in VASP by 0.04 eV, and 47 formation energies by 0.08 (root mean squares; 3 and 6% of that gap). From each method's conduction edge, 27 two-electron levels of added O, and of N, F or Cl in an O's place, lay on average 0.60 eV higher in r²SCAN than in the RPA with G₀W₀'s edge, and 0.42 higher in HSE06 (20 and 14% of G₀W₀'s gap). DD-PBE0's and HISS's differed from the RPA's by 2 and 4% of it (root mean squares).", "lab_check": "No energy or level of this defect in an amorphous film was compared with a measurement, so those and their trends with composition are unchecked. We found no sound measured energy of a peroxide of In, Ga or Zn. In crystals, the enthalpies of making Li₂O₂, SrO₂ and BaO₂ from their metals' oxides and O₂ were compared with measured ones, at 298 K and with r²SCAN's harmonic modes. HSE06's were too high by 0.29 eV for each added O (a root mean square; 49% of their size), which misses our bar of 0.2 eV, DD-PBE0's by 49%, HISS's by 41% and r²SCAN's by 27%. HSE06's changes between metals were off by 17% of the measured changes, within our bar of 50%. HSE06's gap of amorphous InGaZnO₄ is 21% under measured ones, and DD-PBE0's and HISS's are 8 to 9% over.", "cell": {"atoms": "In36 Ga36 O108", "side_Å": 13.2, "film's_density_g/cm³": 6.02}, "site": "cell 3, site 111, an O that was chosen at random, apart from its cell's others", "cell's_gap_eV": {"r²SCAN": 1.75, "HSE06": 2.8, "DD-PBE0": 3.75, "HISS": 3.79, "HSE06, relaxed": 2.83}, "calculated_static_permittivity_in_the_correction": 12.9, "charges": [{"charge": "0", "starting_structures": "48", "it_is": "a peroxide ion", "bonds": ["O–O at 1.524 Å"], "its_anions": [{"atom": "O", "its_metals_(and_how_many_O_each_has)": "Ga at 1.93 Å (5 O), Ga at 1.94 Å (5 O)", "Bader_charge_e": -0.74}, {"atom": "O", "its_metals_(and_how_many_O_each_has)": "Ga at 1.98 Å (5 O), In at 2.15 Å (5 O)", "Bader_charge_e": -0.71}], "from_the_chosen_site_Å": 2.87, "film's_change": {"furthest_move": "O by 0.60 Å", "move_over_0.5_Å": "1 O", "bonds_broken": "1 In–O"}, "atoms_within_3.5_Å_xyz": "O -0.65 0.14 0.38; O 0.65 -0.14 -0.38; Ga 0.88 0.79 1.35; Ga -1.66 -1.41 0.95; In 0.50 -1.84 -1.70; O -1.21 -2.43 -0.60; O 1.30 2.51 0.90; O 1.98 -0.20 2.38; O -2.51 0.44 1.90; O -0.47 -2.50 1.90; O 0.49 2.51 -2.11; Ga -2.66 1.87 0.69; O -0.04 1.39 3.02; O 2.61 -1.22 -1.80; O -2.73 1.73 -1.19", "its_own_atoms'_wavenumbers_cm⁻¹": [814, 537, 464, 353, 269, 199], "formation_energy_eV": {"r²SCAN": 1.03, "HSE06": 1.25, "DD-PBE0": 1.24, "HISS": 1.21, "HSE06, relaxed": 1.23}, "to_add_for_a_free_energy_eV": {"against": "0.2 bar of O₂"}}, {"charge": "−1", "starting_structures": "9, of which 2 trapped their charge on other atoms", "its_anions": [{"atom": "O", "its_metals_(and_how_many_O_each_has)": "Ga at 1.99 Å (6 O), In at 2.11 Å (6 O), In at 2.12 Å (6 O), In at 2.32 Å (6 O)", "Bader_charge_e": -1.3}], "atoms_with_at_least_0.1_of_the_hole's_spin": [{"atom": "O", "its_metals_(and_how_many_O_each_has)": "Ga at 1.89 Å (5 O), In at 2.16 Å (6 O), In at 2.34 Å (6 O)", "Bader_charge_e": -1.04, "spin": 0.42, "is_the_defect's_own_atom": false}, {"atom": "O", "its_metals_(and_how_many_O_each_has)": "Ga at 1.81 Å (4 O), Ga at 2.06 Å (6 O), In at 2.25 Å (6 O)", "Bader_charge_e": -1.09, "spin": 0.38, "from_the_first_Å": 2.33, "is_the_defect's_own_atom": false}, {"atom": "O", "its_metals_(and_how_many_O_each_has)": "Ga at 1.84 Å (4 O), Ga at 1.98 Å (5 O), In at 2.14 Å (6 O)", "Bader_charge_e": -1.26, "spin": 0.12, "from_the_first_Å": 2.45, "is_the_defect's_own_atom": false}], "from_the_chosen_site_Å": 5.36, "film's_change": {"furthest_move": "O by 1.33 Å", "move_over_0.5_Å": "3 O and 1 Ga", "bonds_broken": "1 In–O and 1 Ga–O", "bonds_made": "1 In–O and 2 Ga–O"}, "atoms_within_3.5_Å_xyz": "O 0.00 0.00 0.00; Ga -0.15 -0.91 1.76; In 0.42 1.82 0.99; In 1.22 -1.41 -1.00; In -1.21 0.59 -1.89; O -1.31 0.88 1.97; O 1.19 -2.08 1.01; O 0.56 -0.13 -2.67; O -0.46 2.54 -1.01; O 1.25 0.40 2.51; O -0.66 -2.47 -1.32; O -1.81 -2.00 1.31; O -2.94 0.25 -0.83; O 2.56 1.56 0.96; In -3.08 -0.11 1.15", "formation_energy_eV": {"r²SCAN": -0.3, "HSE06": 0.04, "DD-PBE0": -0.35, "HISS": -0.31, "HSE06, relaxed": 0.0}, "of_which_the_images'_correction_in_r²SCAN_eV": 0.09, "the_hole_as_it_relaxed_in_HSE06_directly,_with_that_method's_lengths_and_spins": {"its_anions": [{"atom": "O", "its_metals_(and_how_many_O_each_has)": "Ga at 1.99 Å (6 O), In at 2.11 Å (6 O), In at 2.11 Å (6 O), In at 2.32 Å (6 O)"}], "atoms_with_at_least_0.1_of_the_hole's_spin": [{"atom": "O", "its_metals_(and_how_many_O_each_has)": "Ga at 1.90 Å (5 O), In at 2.15 Å (6 O), In at 2.37 Å (6 O)", "spin": 0.49, "is_the_defect's_own_atom": false}, {"atom": "O", "its_metals_(and_how_many_O_each_has)": "Ga at 1.81 Å (4 O), Ga at 2.06 Å (6 O), In at 2.24 Å (6 O)", "spin": 0.39, "from_the_first_Å": 2.25, "is_the_defect's_own_atom": false}], "from_the_chosen_site_Å": 5.36, "from_the_other_charges'_forms_Å": {"0": 4.3, "−2": 0.1}, "film's_change": {"furthest_move": "O by 1.31 Å", "move_over_0.5_Å": "3 O and 1 Ga", "bonds_broken": "1 In–O and 1 Ga–O", "bonds_made": "1 In–O and 2 Ga–O"}, "formation_energy_eV": {"HSE06, relaxed": 0.0}}}, {"charge": "−2", "starting_structures": "48", "it_is": "an oxide ion", "its_anions": [{"atom": "O", "its_metals_(and_how_many_O_each_has)": "Ga at 2.03 Å (6 O), In at 2.10 Å (6 O), In at 2.12 Å (6 O), In at 2.33 Å (6 O)", "Bader_charge_e": -1.29}], "from_the_chosen_site_Å": 5.32, "film's_change": {"furthest_move": "O by 1.29 Å", "move_over_0.5_Å": "3 O and 1 Ga", "bonds_broken": "1 In–O and 1 Ga–O", "bonds_made": "1 In–O and 2 Ga–O"}, "atoms_within_3.5_Å_xyz": "O 0.00 0.00 0.00; Ga -0.24 -0.92 1.80; In 1.23 -1.39 -1.00; In 0.57 1.72 1.10; In -1.20 0.60 -1.91; O -1.40 0.86 1.87; O 1.14 -2.07 1.03; O 0.56 -0.13 -2.69; O -0.49 2.53 -1.07; O -0.66 -2.46 -1.36; O 0.98 0.38 2.77; O -1.90 -2.04 1.23; O -2.97 0.20 -0.93; O 2.65 1.43 0.90; In -3.15 -0.10 1.06", "its_own_atoms'_wavenumbers_cm⁻¹": [598, 438, 367], "highest_filled_Kohn–Sham_level,_where_it's_over_the_valence_edge_and_lies_at_the_defect,_from_the_conduction_edge_eV": {"r²SCAN": -1.27, "HSE06": -2.29, "HSE06, relaxed": -2.32}, "formation_energy_eV": {"r²SCAN": -1.36, "HSE06": -1.41, "DD-PBE0": -2.22, "HISS": -2.3, "HSE06, relaxed": -1.48}, "of_which_the_images'_correction_in_r²SCAN_eV": 0.39, "to_add_for_a_free_energy_eV": {"against": "0.2 bar of O₂", "100 °C": 0.4}}], "between_the_charges'_forms_in_r²SCAN_Å": {"0 and −1": 4.3, "0 and −2": 4.3, "−1 and −2": 0.1}, "levels_from_the_conduction_edge_eV": {"(0/−2)": {"r²SCAN": -1.2, "HSE06": -1.33, "DD-PBE0": -1.73, "HISS": -1.75, "HSE06, relaxed": -1.36}, "(0/−1)": {"r²SCAN": -1.33, "HSE06": -1.21, "DD-PBE0": -1.59, "HISS": -1.52, "HSE06, relaxed": -1.23}, "(−1/−2)": {"r²SCAN": -1.07, "HSE06": -1.45, "DD-PBE0": -1.88, "HISS": -1.99, "HSE06, relaxed": -1.48}}, "those_levels_over_the_valence_edge_eV": {"(0/−2)": {"r²SCAN": 0.55, "HSE06": 1.47, "DD-PBE0": 2.01, "HISS": 2.04, "HSE06, relaxed": 1.48}, "(0/−1)": {"r²SCAN": 0.41, "HSE06": 1.59, "DD-PBE0": 2.16, "HISS": 2.27, "HSE06, relaxed": 1.6}, "(−1/−2)": {"r²SCAN": 0.68, "HSE06": 1.35, "DD-PBE0": 1.87, "HISS": 1.8, "HSE06, relaxed": 1.36}}, "correlation_energy_U,_the_second_electron's_level_less_the_first's_eV": {"r²SCAN": 0.26, "HSE06": -0.24, "DD-PBE0": -0.29, "HISS": -0.47, "HSE06, relaxed": -0.25}, "stablest_of_these_charges_at_the_conduction_edge,_before_any_hop": {"r²SCAN": "−2", "HSE06": "−2", "DD-PBE0": "−2", "HISS": "−2", "HSE06, relaxed": "−2"}, "those_methods_agree_on_it": true, "notes": ["At charge −1, the film doesn't go back once the defect is undone, but in r²SCAN stays 0.22 eV over where it began.", "At charge −2, the film doesn't go back once the defect is undone, but in r²SCAN stays 0.22 eV over where it began."], "note_on_the_runs": "A run of rough relaxations has up to four, with the time of all and the steps of the longest.", "run_times": ["rough r²SCAN relaxations of a search, in our DFT code, 39 runs (180 to 181 atoms): 108 to 3,210 s each on 4 vCPUs (AMD EPYC, Intel Xeon).", "relaxations with a learned potential, and not DFT, 2 runs (181 atoms): 7 to 9 s each on one shared H100.", "r²SCAN relaxation and single point, in our DFT code, 5 runs (180 to 181 atoms): 196 to 489 s each on 8 vCPUs (AMD EPYC, Intel Xeon).", "single points in HSE06, DD-PBE0, HISS, with the search for lower states, in our DFT code, 3 runs (181 atoms): 42 to 124 s each on one H100.", "HSE06 relaxation and single point, in our DFT code, 4 runs (181 atoms): 22 to 70 s each on one H100.", "r²SCAN force constants by finite differences, in our DFT code, 3 runs (180 to 181 atoms): 265 to 475 s each on 8 vCPUs (AMD EPYC, Intel Xeon).", "the molecule O₂ in each method, in our DFT code (2 atoms): 256 s on 8 vCPUs (AMD EPYC).", "rough r²SCAN relaxations of a search, in our DFT code (180 atoms): 62 s on 8 vCPUs (AMD EPYC).", "r²SCAN relaxation and single point, in our DFT code (180 atoms): 14 s on one H200.", "single points in HSE06, DD-PBE0, HISS, with the search for lower states, in our DFT code (180 atoms): 44 s on one H200.", "HSE06 relaxation and single point, in our DFT code (180 atoms): 23 s on one H200.", "single points in r²SCAN, HSE06, DD-PBE0, HISS, with the search for lower states, in our DFT code (180 atoms): 140 s on one H200.", "single points in HSE06, with the search for lower states, in our DFT code (180 atoms): 39 s on one H200."]}